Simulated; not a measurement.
{"material": "amorphous Ge₃₈As₂₈Se₃₄", "family": "infrared chalcogenide glasses", "design": {"base": "Se", "second": "As", "second_percent": 28, "third": "Ge", "third_percent": 38, "fourth": null, "fourth_percent": 0}, "nominal_atomic_percent": {"As": 28.0, "Ge": 38.0, "Se": 34.0}, "method": "One cell of this glass, which learned potentials quenched from the melt and DFT then relaxed. One cell's values scatter about the glass's. The melts were cooled under a load, which was chosen to bring six trial glasses near their measured densities. So fast a quench leaves more disorder than a real glass has, and the composition may really crystallise or unmix. VASP then calculated the cells in r²SCAN+rVV10 at one k-point, without spin. A learned potential proposes how the ions follow a strain or a field, and directions in which it slides are pinned. That can leave one cell's modulus a fifth too high. The moduli are Voigt's averages, an upper bound. Neighbours are counted within 0.4 Å of the sum of their covalent radii but not across four-membered rings, and their means are over the atoms. The mean bond length averages each kind of bond's median. The formation energy is from the elements' crystals and molecules, with no correction. The electrons' responses are plain r²SCAN's. The spectrum is of independent electrons on a finer mesh, with the empty bands raised by HSE06's shift. Tauc's line is fitted where α is 100,000 to 400,000 per cm. The index is at 1550 nm, from that spectrum alone. The index leaves out the defects' absorption, below the Tauc gap or under 0.25 eV in r²SCAN. A nearly gapless cell's index can be a fifth from the others'.", "check_against_measurements": {"summary": "Against measurements on chalcogenide films and glasses, this method's mean error, and its root-mean-square error in a change, were: density 3% low and 4% (32 cases, and 1 with no value); Young's modulus 14% low and 20% (32 cases); index 7% high and 11% (18 cases); dielectric constant κ 4% high and 24% (8 cases, and 2 with no value); Tauc gap 22% low and 29% (27 cases). Over amorphous materials of all sorts, they were 1% high and 2% for 50 bond lengths, and 1% high and 13% for 53 coordination numbers. Between like materials the Tauc gap did no better than predicting no change. There were too few cases to judge dielectric constant κ. No formation energy or thermal conductivity was compared.", "properties": {"density": {"bar": "met", "least_change_taken_as_resolved": "10%"}, "Young's modulus": {"bar": "missed, with an error in a change of 20%, against a bar of 13% and 44% for predicting no change", "least_change_taken_as_resolved": "22%"}, "refractive index": {"bar": "missed, with an error in a change of 11%, against a bar of 3.5% and 22% for predicting no change", "least_change_taken_as_resolved": "13%"}, "mean bond length": {"bar": "missed, with an error in a change of 2.7% among films, against a bar of 2% and 22% for predicting no change", "least_change_taken_as_resolved": "4%"}, "mean coordination number": {"bar": "missed, with an error in a change of 13% (15% among films), against a bar of 10% and 69% for predicting no change", "least_change_taken_as_resolved": "17%"}}, "failed": {"Tauc gap, between like materials": "an error in a change of 29%, against a bar of 9% and 24% for predicting no change"}}, "atoms_in_the_cell": {"As": 28, "Ge": 38, "Se": 34}, "density_g_per_cm3": 4.774, "youngs_modulus_gpa": 32.137, "mean_coordination": 3.06, "mean_bond_length_angstrom": 2.451, "formation_energy_ev_per_atom": -0.051, "refractive_index": 3.72, "tauc_gap_ev": 1.025, "bulk_modulus_gpa": 22.68, "shear_modulus_gpa": 12.714, "hse06_gap_between_levels_at_gamma_ev": 0.617, "failures": ["It gave no response to a field. Its gap in r²SCAN is under 0.25 eV, which is too narrow for a finite field."], "structure_from_the_learned_potential": {"cubic_cell_side_angstrom": 13.823, "positions_angstrom": {"As": [[12.559, 11.46, 13.064], [6.406, 4.618, 5.909], [6.763, 11.862, 0.73], [6.768, 12.353, 12.156], [1.406, 6.986, 7.612], [12.674, 3.274, 8.058], [6.387, 1.535, 9.847], [9.136, 9.364, 12.644], [3.608, 6.597, 3.814], [8.451, 11.109, 8.865], [7.562, 7.606, 3.389], [8.732, 5.178, 6.477], [10.435, 13.546, 2.048], [0.78, 1.909, 12.788], [12.787, 6.474, 7.554], [7.135, 0.472, 1.016], [1.815, 9.453, 12.073], [2.949, 0.29, 10.396], [13.569, 12.699, 11.165], [11.543, 1.546, 9.411], [4.101, 10.422, 11.649], [1.7, 13.431, 12.436], [0.068, 3.926, 10.076], [6.974, 10.407, 4.637], [4.404, 11.709, 1.398], [9.605, 11.192, 2.176], [12.333, 9.192, 9.899], [8.8, 12.035, 4.38]], "Ge": [[7.568, 0.16, 3.409], [12.023, 1.91, 12.615], [12.802, 13.336, 5.463], [7.488, 10.27, 11.007], [3.775, 5.068, 13.133], [7.65, 6.457, 8.239], [12.436, 12.589, 3.111], [4.785, 1.326, 1.221], [5.063, 0.55, 11.651], [7.119, 13.231, 8.781], [12.068, 8.833, 7.404], [0.239, 1.646, 1.294], [11.568, 6.929, 3.834], [0.534, 10.549, 10.278], [3.418, 1.371, 3.448], [0.582, 4.059, 4.783], [8.443, 1.92, 11.168], [3.51, 11.844, 9.691], [13.789, 7.974, 4.364], [1.928, 4.86, 8.81], [7.436, 5.481, 11.92], [0.757, 2.42, 6.694], [3.067, 8.908, 3.231], [9.368, 7.178, 5.048], [5.047, 11.685, 3.812], [6.648, 10.304, 7.143], [1.602, 6.301, 5.249], [13.077, 6.309, 10.061], [1.357, 7.139, 11.312], [10.982, 10.537, 11.467], [9.032, 13.553, 12.293], [5.782, 6.826, 5.009], [10.559, 0.42, 7.44], [12.997, 4.886, 1.736], [7.01, 3.81, 3.72], [9.295, 7.16, 11.54], [12.678, 7.801, 13.49], [11.226, 13.49, 13.553]], "Se": [[4.518, 9.303, 1.398], [5.454, 0.102, 4.667], [12.063, 4.555, 4.227], [4.334, 2.516, 12.974], [13.681, 9.809, 5.907], [11.107, 6.724, 1.423], [6.573, 4.956, 9.732], [5.739, 7.915, 7.232], [3.174, 10.673, 4.874], [5.027, 12.274, 7.776], [1.871, 10.816, 8.338], [9.897, 9.187, 6.275], [4.905, 3.379, 2.652], [11.71, 12.162, 7.225], [11.789, 10.328, 2.764], [1.229, 0.19, 6.001], [8.15, 5.435, 2.452], [3.34, 5.895, 10.581], [8.213, 0.514, 6.955], [5.793, 6.404, 13.35], [0.631, 13.212, 2.007], [11.86, 2.622, 1.313], [10.124, 12.547, 10.356], [9.331, 7.782, 9.243], [8.691, 2.197, 3.903], [8.132, 3.457, 12.967], [0.838, 8.927, 2.37], [9.794, 3.142, 9.59], [0.772, 6.178, 13.451], [1.5, 3.333, 2.632], [11.422, 6.042, 11.945], [5.605, 8.897, 10.514], [11.458, 1.477, 5.473], [2.928, 3.117, 7.534]]}}, "structure_relaxed_by_dft": {"cubic_cell_side_angstrom": 13.792, "positions_angstrom": {"As": [[12.517, 11.369, 12.925], [6.451, 4.479, 5.853], [6.836, 11.752, 0.679], [6.773, 12.147, 12.067], [1.329, 6.932, 7.605], [12.653, 3.291, 8.044], [6.375, 1.557, 10.092], [9.092, 9.434, 12.457], [3.629, 6.682, 3.906], [7.888, 11.024, 8.464], [7.509, 7.661, 3.544], [8.752, 5.061, 6.515], [10.391, 13.362, 2.022], [0.873, 1.813, 12.937], [12.715, 6.368, 7.29], [7.361, 0.371, 0.85], [1.898, 9.454, 11.948], [2.974, 0.31, 10.596], [13.55, 12.675, 11.101], [11.504, 1.497, 9.366], [4.127, 10.501, 11.499], [1.687, 13.277, 12.525], [0.036, 3.912, 10.069], [6.819, 10.497, 4.896], [4.443, 11.654, 1.353], [9.476, 11.031, 2.182], [12.41, 9.122, 9.853], [8.723, 12.001, 4.376]], "Ge": [[7.612, 0.186, 3.268], [12.055, 1.853, 12.654], [12.799, 13.318, 5.428], [7.412, 10.14, 10.724], [4.124, 4.977, 0.428], [7.623, 6.277, 8.328], [12.382, 12.431, 3.149], [5.019, 1.166, 0.293], [5.131, 0.258, 11.762], [7.034, 13.346, 8.723], [12.051, 8.722, 7.354], [0.201, 1.46, 1.438], [11.525, 6.894, 3.866], [0.608, 10.549, 10.17], [3.71, 1.287, 2.564], [0.567, 4.06, 4.795], [8.453, 1.95, 11.338], [3.546, 11.977, 9.522], [13.724, 7.953, 4.369], [1.922, 4.866, 8.871], [7.487, 5.455, 12.145], [0.792, 2.441, 6.702], [3.055, 8.978, 3.28], [9.337, 7.157, 5.143], [5.06, 11.715, 3.764], [5.675, 10.487, 7.22], [1.57, 6.302, 5.254], [12.994, 6.355, 9.989], [1.35, 7.083, 11.358], [10.937, 10.558, 11.228], [9.057, 13.444, 12.162], [5.8, 6.751, 5.168], [10.479, 0.462, 7.378], [12.907, 4.729, 1.668], [6.995, 3.843, 3.601], [9.301, 7.115, 11.587], [12.702, 7.781, 13.491], [11.178, 13.358, 13.469]], "Se": [[4.521, 9.254, 1.421], [5.352, 0.302, 4.304], [12.036, 4.509, 4.124], [4.685, 3.101, 12.716], [13.627, 9.798, 5.893], [11.092, 6.784, 1.505], [6.59, 4.875, 9.97], [5.829, 7.687, 7.403], [3.036, 10.902, 4.71], [4.824, 13.041, 7.692], [1.876, 10.949, 8.2], [9.862, 9.157, 6.388], [4.784, 3.578, 2.714], [11.71, 12.198, 7.224], [11.665, 10.192, 2.835], [1.271, 0.274, 5.821], [8.223, 5.536, 2.512], [3.282, 5.83, 10.611], [8.142, 0.651, 6.883], [5.931, 6.514, 13.583], [0.609, 12.957, 1.988], [11.748, 2.347, 1.396], [10.097, 12.578, 10.134], [9.272, 7.682, 9.277], [8.713, 2.249, 3.686], [8.384, 3.463, 13.188], [0.838, 8.988, 2.4], [9.725, 3.085, 9.642], [0.85, 6.203, 13.574], [1.398, 3.31, 2.631], [11.408, 6.012, 12.019], [5.501, 8.703, 10.723], [11.426, 1.472, 5.392], [2.942, 3.137, 7.544]]}}, "run_times": ["melt and quench on a learned NEP in LAMMPS, and an anneal on PET-MAD-S 1.6, 6 runs (100 atoms): 758 to 913 s each on 4 vCPUs (Intel Xeon).", "r²SCAN+rVV10 relaxation in VASP, 6 runs (100 atoms): 451 to 1,382 s each on 16 vCPUs (AMD EPYC, Intel Xeon).", "r²SCAN response to a field in VASP, 3 runs (100 atoms): 1,201 to 4,491 s each on 16 vCPUs (AMD EPYC, Intel Xeon).", "r²SCAN+rVV10 elastic constants in VASP, 6 runs (100 atoms): 593 to 1,053 s each on 16 vCPUs (AMD EPYC, Intel Xeon).", "HSE06 levels in VASP, 4 runs (100 atoms): 106 to 168 s each on 16 vCPUs (Intel Xeon).", "r²SCAN optical spectrum in VASP, 4 runs (100 atoms): 316 to 831 s each on 16 vCPUs (Intel Xeon).", "r²SCAN+rVV10 force constants in VASP, 2 runs (100 atoms): 390 to 430 s each on 16 vCPUs (Intel Xeon).", "r²SCAN response to a field in VASP, with no result: 100 s on 16 vCPUs (AMD EPYC)."]}